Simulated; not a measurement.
{"formula": "TbCo3B2", "space_group": "P6/mmm", "property": "surface energy and work function", "of": {"face": "(0 0 0 1)", "terminations": ["TbB2, with 3 Co at 1.47 Å beneath it as cut", "3 Co, with TbB2 at 1.47 Å beneath it as cut"]}, "method": {"name": "r²SCAN on a slab", "program": "our DFT code", "known_error": "In our r²SCAN tests on four faces of Fe and Ni, work functions were 0.25 to 1.0 eV too low, and Fe's mean surface energy matched measurement; other magnets' are untested."}, "notes": ["The slab was started in the crystal's magnetic order, and no other was tried at the face.", "The surface stress is rough: in our test on one face of a metal, it went from 0.8 to 1.9 N/m with the mesh and the thickness.", "The moments are sizes, for each element's outermost atoms, however deep those lie. Each is within a sphere whose radius is about 0.4 of its atom's shortest bond, so a change in that bond at the face changes the value by that alone.", "The slab's two sides differ, so its energy and stress are their means, and any pair of numbers is in the order of the terminations.", "The slab is bare and stoichiometric. A learned potential (PET-OMat) chose its cut and starting positions, from which r²SCAN relaxed it, with its middle held. A reconstruction may have been missed, and no other thickness was tried.", "The remaining notes are on the crystal's structure and ground state.", "Tb is calculated as trivalent, with its 4f electrons held in the core, so their moment and levels are left out. Its PAW file is pslibrary's, regenerated with an added f projector that was set by agreement with VASP.", "r²SCAN puts the magnetic metals Cr, Fe and Co too low in energy beside many of their compounds, so one that has been made can seem unstable, most of all where that element is among its competing phases.", "r²SCAN can give a metal moments that are too large, or that the real one lacks, and can choose the wrong order."], "caution": "Some of these results are doubtful; see the notes after them.", "structure": {"cell": {"a": 5.037, "c": 2.938}, "sites": [["Tb", "1a", 0, 0, 0], ["Co", "3g", 0.5, 0, 0.5], ["B", "2c", "1/3", "2/3", 0]], "relaxed_in": "r²SCAN", "starting_structure": "a measured one from the Crystallography Open Database", "slab": {"atoms": 48, "thickness_A": 11.8, "surface_cell": {"a": 5.04, "b": 8.73, "gamma": 90.0}}}, "values": {"mean_surface_energy_J_per_m2": 2.58, "work_function_eV": [2.93, 4.59], "mean_tensile_surface_stress_averaged_over_directions_N_per_m": 1.7, "outer_atoms_move_out_from_slab_middle_A": [{"Tb": 0.24, "B": -0.16}, {"Co": -0.11}], "moment_within_spheres_of_topmost_atoms_μB": [{"Co": 0.38}, {"Co": 1.28}], "their_moment_within_spheres_in_the_crystal_μB": [{"Co": 0.6}, {"Co": 0.6}]}, "ground_state": {"method": "r²SCAN", "program": "our DFT code", "energy_above_hull_meV_per_atom": 27, "magnetic_order_without_4f_moments": "antiferromagnetic"}, "notes_on_the_results": {"notes": ["Those differ slightly, which adds to the error of any difference between the runs, and can by itself fail a check.", "The cut breaks 27.3 Co–B (2.07 Å), 27.3 Tb–Co (2.91 to 2.92 Å) and 4.6 Tb–Tb (2.94 Å) bonds per nm², for the two new faces together.", "Another cut of this face gives 2.52 J/m²."]}, "run_times": {"this_property": ["The learned potential PET-OMat, first guess at the structure, which DFT may not use (12 atoms): 9 s on 4 vCPUs (AMD EPYC).", "The learned potential PET-OMat, screening and relaxations of candidate slabs, 5 runs: from 32 s (at most 123 atoms, 1 face) to 3.2 min (at most 96 atoms, 10 faces) on 16 vCPUs, summing to 6.8 min.", "Our DFT code, r²SCAN relaxation in a fixed cell, 4 runs (spin-polarised, cell with vacuum): from 2.6 min (48 atoms, 40 k-points, 5 steps) to 7.8 min (48 atoms, 40 k-points, 6 steps) on 16 vCPUs (AMD EPYC), summing to 17 min.", "Our DFT code, r²SCAN single point, 9 runs (spin-polarised): from 25 s (12 atoms, 1,771 k-points) to 8.6 min (48 atoms, 77 k-points, cell with vacuum) on 16 vCPUs (AMD EPYC), summing to 34 min.", "Our DFT code, r²SCAN relaxation in a fixed cell (72 atoms, 35 k-points, spin-polarised, cell with vacuum, 9 steps): 3.4 h on 16 vCPUs (AMD EPYC).", "Together these used 69 vCPU-hours.", "These runs were for 5 cuts of its faces together."]}}